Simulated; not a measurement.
{"material": "PbHfO₃/BaSnO₃ on PbHfO₃(001)", "family": "junctions of perovskite oxides", "design": {"substrate": "PbHfO3", "face": "001", "first": "PbHfO3", "second": "BaSnO3"}, "junction": "PbHfO₃/BaSnO₃ on PbHfO₃(001)", "structure": "perovskite", "substrate": "PbHfO₃", "face": "(001)", "method": {"program": "dft", "version": "0.2.0 for most permittivities and relaxations of superlattices", "settings": "PAW at 520 eV. Each layer is relaxed in r²SCAN as a strained bulk crystal. Its band edges are those of a dielectric-dependent hybrid, which is PBE0 with its share of exact exchange set once to the inverse of the layer's electronic permittivity in r²SCAN. r²SCAN adds the shifts from a finer k-mesh and from spin–orbit coupling. The potentials at the atoms of an r²SCAN superlattice line up the two layers, whose middles are held while the interfaces relax, and the barriers are the mean of its two interfaces'."}, "check_against_measurements": {"summary": "The barrier for holes was compared with five measured junctions (Schafranek et al., 2011; Treske et al., 2015; Baniecki et al., 2017; Kim et al., 2019; Hoffmann et al., 2026), which are too few for a verdict. Two of the five are photoemission values that their authors think 0.3 and 0.4 eV too small, and two more junctions were left out since laboratories disagree. Its mean error was 0.58 eV in a value, more than the measured values' mean size of 0.34 eV, and 0.43 eV in a change between two junctions, which beats predicting no change (0.73 eV) only through one of the five. Two barriers calculated as 1.1 eV were measured as 0.16 and 0.30 eV, and one calculated as −0.54 eV as 0.15 eV. HSE06, which hadn't been chosen beforehand, did better on the same five, with 0.37 eV in a value and 0.16 eV in a change. The barrier for electrons did worse than predicting no change, with a mean error of 1.2 eV on six junctions, whose values were derived from valence offsets and gaps, or from tunnelling fits that their authors call underestimates (Kim et al., 2017 and 2019; Cho et al., 2021). Alloys and the gaps are unchecked.", "properties": {"barrier for holes": {"bar": "missed, with too few cases, an error in a change of 0.43 eV, against a bar of 0.35 and 0.73 for predicting no change, and an error in a value of 0.58 eV, against a bar of 0.17", "least_change_taken_as_resolved": "0.75 eV"}}, "failed": {"barrier for electrons": "an error in a change of 0.83 eV, against a bar of 0.13 and 0.27 for predicting no change"}}, "warnings": "An alloy is one small ordered cell, the interfaces are undoped, and the atoms don't vibrate. Whether a layer could be grown, or would relax its strain, separate or take another structure, is untested. Each bulk layer keeps a centre of inversion, so a ferroelectric is calculated unpolarised. The superlattice's free planes can polarise. In five junctions with a titanate, barring their moves in the plane changed the r²SCAN line-up by up to 0.05 eV. Relaxed in the DFT code's r²SCAN, eleven alloys' lattice constants lay from 0.1% below to 0.8% above the interpolated ones, so an alloy's strains can be out by that much. Two B cations in equal amounts are in rock-salt order, whose gap may be far from a random alloy's. The layers share an AO plane at one interface and a BO₂ plane at the other, and the barriers are the mean of the two. Those planes leave no charge even where the cations' valences differ, so any electron gas is left out.", "definitions": "The barrier for electrons is the second layer's conduction edge less the first's, and that for holes is the first's valence edge less the second's. Of the four methods, the last is the result, and the only one that the check against measurements speaks of. The substrate only sets the lattice in the plane. Strain is positive under tension, against a lattice that in an alloy is interpolated linearly between calculated ones.", "barriers_from_the_first_layer_into_the_second_eV": {"r²SCAN": {"electrons": -2.002, "holes": 0.524}, "HSE06": {"electrons": -2.018, "holes": 0.922}, "dielectric-dependent hybrid": {"electrons": -1.893, "holes": 1.176}, "that hybrid with spin–orbit coupling": {"electrons": -1.518, "holes": 1.164}}, "calculated_alignment": "staggered (type II)", "layers": [{"material": "PbHfO₃", "is_an_ordered_model_of_an_alloy": false, "strains_along_the_cell_vectors_in_the_plane_percent": [0.0, 0.0], "principal_strains_in_the_plane_percent": [0.0, 0.0], "strain_along_the_growth_percent": -0.1, "mean_bonds_A": {"Hf–O": 2.089}, "mean_B_O_B_angles_degrees": {"in the plane": 159.4, "across the plane": 159.1}, "electronic_permittivity_r2scan": 5.77, "share_of_exact_exchange": 0.173, "orbitals_of_the_edges_r2scan": {"valence": {"O 2p": 0.765, "Pb 6s": 0.226}, "conduction": {"O 2s": 0.151, "O 2p": 0.065, "Hf 5s": 0.009, "Hf 6s": 0.007, "Hf 5d": 0.074, "Pb 6p": 0.692}}, "gap_eV": {"r²SCAN": 3.124, "HSE06": 3.696, "dielectric-dependent hybrid": 3.843, "that hybrid with spin–orbit coupling": 3.484}, "structure_before_relaxing_A": {"symbols": ["O", "O", "O", "O", "O", "O", "O", "O", "O", "O", "O", "O", "Hf", "Hf", "Hf", "Hf", "Pb", "Pb", "Pb", "Pb"], "cell": [[5.814, 0.0, 0.0], [0.0, 5.814, 0.0], [0.0, 0.0, 8.222]], "positions": [[1.30815, 1.59885, -0.205556], [4.21515, 1.30815, 0.205556], [1.59885, 4.50585, -0.205556], [4.50585, 4.21515, 0.205556], [0.290692, 0.0, 2.0555], [2.616308, 2.907, 2.0555], [1.30815, 1.59885, 4.316556], [4.21515, 1.30815, 3.905444], [1.59885, 4.50585, 4.316556], [4.50585, 4.21515, 3.905444], [-0.290692, 0.0, 6.1665], [3.197692, 2.907, 6.1665], [0.0, 0.0, 0.0], [2.907, 2.907, 0.0], [0.0, 0.0, 4.111], [2.907, 2.907, 4.111], [2.907, 0.0, 2.0555], [0.0, 2.907, 2.0555], [2.907, 0.0, 6.1665], [0.0, 2.907, 6.1665]]}, "structure_after_relaxing_A": {"symbols": ["O", "O", "O", "O", "O", "O", "O", "O", "O", "O", "O", "O", "Hf", "Hf", "Hf", "Hf", "Pb", "Pb", "Pb", "Pb"], "cell": [[5.814, 0.0, 0.0], [0.0, 5.814, 0.0], [0.0, 0.0, 8.213996]], "positions": [[1.283316, 1.622323, 7.927614], [4.190316, 1.284677, 0.286381], [1.623684, 4.529323, 7.927614], [4.530684, 4.191677, 0.286381], [0.377226, 0.03562, 2.053499], [2.529774, 2.94262, 2.053499], [1.283316, 1.622323, 4.393379], [4.190316, 1.284677, 3.820616], [1.623684, 4.529323, 4.393379], [4.530684, 4.191677, 3.820616], [5.436774, -0.03562, 6.160497], [3.284226, 2.87138, 6.160497], [0.0, -0.0, 0.0], [2.907, 2.907, 0.0], [0.0, -0.0, 4.106998], [2.907, 2.907, 4.106998], [2.946276, -0.061024, 2.053499], [-0.039276, 2.845976, 2.053499], [2.867724, 0.061024, 6.160497], [0.039276, 2.968024, 6.160497]]}}, {"material": "BaSnO₃", "is_an_ordered_model_of_an_alloy": false, "strains_along_the_cell_vectors_in_the_plane_percent": [-0.48, -0.48], "principal_strains_in_the_plane_percent": [-0.48, -0.48], "strain_along_the_growth_percent": 0.31, "mean_bonds_A": {"Sn–O": 2.061}, "mean_B_O_B_angles_degrees": {"in the plane": 180.0, "across the plane": 180.0}, "electronic_permittivity_r2scan": 4.32, "share_of_exact_exchange": 0.231, "orbitals_of_the_edges_r2scan": {"valence": {"O 2p": 1.0}, "conduction": {"O 2s": 0.266, "Sn 5s": 0.684, "Ba 5s": 0.007, "Ba 6s": 0.044}}, "gap_eV": {"r²SCAN": 1.647, "HSE06": 2.6, "dielectric-dependent hybrid": 3.126, "that hybrid with spin–orbit coupling": 3.13}, "structure_before_relaxing_A": {"symbols": ["O", "O", "O", "O", "O", "O", "O", "O", "O", "O", "O", "O", "Sn", "Sn", "Sn", "Sn", "Ba", "Ba", "Ba", "Ba"], "cell": [[5.814, 0.0, 0.0], [0.0, 5.814, 0.0], [0.0, 0.0, 8.285851]], "positions": [[1.30815, 1.59885, -0.207142], [4.21515, 1.30815, 0.207142], [1.59885, 4.50585, -0.207142], [4.50585, 4.21515, 0.207142], [0.290706, 0.0, 2.071463], [2.616294, 2.907, 2.071463], [1.30815, 1.59885, 4.350068], [4.21515, 1.30815, 3.935783], [1.59885, 4.50585, 4.350068], [4.50585, 4.21515, 3.935783], [-0.290706, 0.0, 6.214388], [3.197706, 2.907, 6.214388], [0.0, 0.0, 0.0], [2.907, 2.907, 0.0], [0.0, 0.0, 4.142925], [2.907, 2.907, 4.142925], [2.907, 0.0, 2.071463], [0.0, 2.907, 2.071463], [2.907, 0.0, 6.214388], [0.0, 2.907, 6.214388]]}, "structure_after_relaxing_A": {"symbols": ["O", "O", "O", "O", "O", "O", "O", "O", "O", "O", "O", "O", "Sn", "Sn", "Sn", "Sn", "Ba", "Ba", "Ba", "Ba"], "cell": [[5.814, 0.0, 0.0], [0.0, 5.814, 0.0], [0.0, 0.0, 8.287735]], "positions": [[1.453345, 1.453653, 8.287733], [4.360345, 1.453347, 2e-06], [1.453655, 4.360653, 8.287733], [4.360655, 4.360347, 2e-06], [0.000138, 9.2e-05, 2.071934], [2.906862, 2.907092, 2.071934], [1.453345, 1.453653, 4.14387], [4.360345, 1.453347, 4.143865], [1.453655, 4.360653, 4.14387], [4.360655, 4.360347, 4.143865], [5.813862, -9.2e-05, 6.215801], [2.907138, 2.906908, 6.215801], [0.0, -0.0, 0.0], [2.907, 2.907, 0.0], [-0.0, 0.0, 4.143867], [2.907, 2.907, 4.143867], [2.907125, 7.8e-05, 2.071934], [-0.000125, 2.907078, 2.071934], [2.906875, -7.8e-05, 6.215801], [0.000125, 2.906922, 6.215801]]}}], "superlattice": {"thicknesses_A": {"BaSnO₃": 22.8, "PbHfO₃": 26.7}, "atoms_held": [1, 3, 6, 8, 11, 14, 17, 20, 23, 26, 29, 31, 34, 36, 39, 42, 45, 48, 51, 53, 56, 59, 63, 66, 70, 73, 76, 79, 82, 85, 89, 92, 95, 98, 102, 105, 108, 111, 115, 118], "structure_before_relaxing_A": {"symbols": ["O", "O", "O", "O", "O", "O", "O", "O", "O", "O", "O", "O", "O", "O", "O", "O", "O", "O", "O", "O", "O", "O", "O", "O", "O", "O", "O", "O", "O", "O", "O", "O", "O", "Sn", "Sn", "Sn", "Sn", "Sn", "Sn", "Sn", "Sn", "Sn", "Sn", "Sn", "Ba", "Ba", "Ba", "Ba", "Ba", "Ba", "Ba", "Ba", "Ba", "Ba", "Ba", "O", "O", "O", "O", "O", "O", "O", "O", "O", "O", "O", "O", "O", "O", "O", "O", "O", "O", "O", "O", "O", "O", "O", "O", "O", "O", "O", "O", "O", "O", "O", "O", "O", "O", "O", "O", "O", "O", "O", "Hf", "Hf", "Hf", "Hf", "Hf", "Hf", "Hf", "Hf", "Hf", "Hf", "Hf", "Hf", "Hf", "Pb", "Pb", "Pb", "Pb", "Pb", "Pb", "Pb", "Pb", "Pb", "Pb", "Pb", "Pb", "Pb"], "cell": [[5.814, 0.0, 0.0], [0.0, 5.814, 0.0], [0.0, 0.0, 49.486758]], "positions": [[1.453345, 1.453653, -2e-06], [1.453345, 1.453653, 8.287733], [1.453345, 1.453653, 16.575468], [4.360345, 1.453347, 8.287737], [4.360345, 1.453347, 16.575472], [1.453655, 4.360653, -2e-06], [1.453655, 4.360653, 8.287733], [1.453655, 4.360653, 16.575468], [4.360655, 4.360347, 8.287737], [4.360655, 4.360347, 16.575472], [0.000138, 9.2e-05, 2.071934], [0.000138, 9.2e-05, 10.359669], [0.000138, 9.2e-05, 18.647404], [2.906862, 2.907092, 2.071934], [2.906862, 2.907092, 10.359669], [2.906862, 2.907092, 18.647404], [1.453345, 1.453653, 4.14387], [1.453345, 1.453653, 12.431605], [1.453345, 1.453653, 20.71934], [4.360345, 1.453347, 4.143865], [4.360345, 1.453347, 12.4316], [4.360345, 1.453347, 20.719335], [1.453655, 4.360653, 4.14387], [1.453655, 4.360653, 12.431605], [1.453655, 4.360653, 20.71934], [4.360655, 4.360347, 4.143865], [4.360655, 4.360347, 12.4316], [4.360655, 4.360347, 20.719335], [5.813862, 5.813908, 6.215801], [5.813862, 5.813908, 14.503536], [2.907138, 2.906908, 6.215801], [2.907138, 2.906908, 14.503536], [2.907138, 2.906908, 22.791271], [0.0, 0.0, 0.0], [0.0, 0.0, 8.287735], [0.0, 0.0, 16.57547], [2.907, 2.907, 8.287735], [2.907, 2.907, 16.57547], [0.0, 0.0, 4.143867], [0.0, 0.0, 12.431602], [0.0, 0.0, 20.719337], [2.907, 2.907, 4.143867], [2.907, 2.907, 12.431602], [2.907, 2.907, 20.719337], [2.907125, 7.8e-05, 2.071934], [2.907125, 7.8e-05, 10.359669], [2.907125, 7.8e-05, 18.647404], [5.813875, 2.907078, 2.071934], [5.813875, 2.907078, 10.359669], [5.813875, 2.907078, 18.647404], [2.906875, 5.813922, 6.215801], [2.906875, 5.813922, 14.503536], [0.000125, 2.906922, 6.215801], [0.000125, 2.906922, 14.503536], [0.000125, 2.906922, 22.791271], [1.283316, 1.622323, 24.558388], [1.283316, 1.622323, 32.772384], [1.283316, 1.622323, 40.98638], [4.190316, 1.284677, 25.131151], [4.190316, 1.284677, 33.345147], [4.190316, 1.284677, 41.559143], [4.190316, 1.284677, 0.286381], [1.623684, 4.529323, 24.558388], [1.623684, 4.529323, 32.772384], [1.623684, 4.529323, 40.98638], [4.530684, 4.191677, 25.131151], [4.530684, 4.191677, 33.345147], [4.530684, 4.191677, 41.559143], [4.530684, 4.191677, 0.286381], [0.377226, 0.03562, 26.898269], [0.377226, 0.03562, 35.112265], [0.377226, 0.03562, 43.326261], [2.529774, 2.94262, 26.898269], [2.529774, 2.94262, 35.112265], [2.529774, 2.94262, 43.326261], [1.283316, 1.622323, 29.238149], [1.283316, 1.622323, 37.452145], [1.283316, 1.622323, 45.666141], [4.190316, 1.284677, 28.665386], [4.190316, 1.284677, 36.879382], [4.190316, 1.284677, 45.093378], [1.623684, 4.529323, 29.238149], [1.623684, 4.529323, 37.452145], [1.623684, 4.529323, 45.666141], [4.530684, 4.191677, 28.665386], [4.530684, 4.191677, 36.879382], [4.530684, 4.191677, 45.093378], [5.436774, 5.77838, 22.791271], [5.436774, 5.77838, 31.005267], [5.436774, 5.77838, 39.219263], [5.436774, 5.77838, 47.433259], [3.284226, 2.87138, 31.005267], [3.284226, 2.87138, 39.219263], [3.284226, 2.87138, 47.433259], [0.0, 0.0, 24.84477], [0.0, 0.0, 33.058766], [0.0, 0.0, 41.272762], [2.907, 2.907, 24.84477], [2.907, 2.907, 33.058766], [2.907, 2.907, 41.272762], [2.907, 2.907, 0.0], [0.0, 0.0, 28.951768], [0.0, 0.0, 37.165764], [0.0, 0.0, 45.37976], [2.907, 2.907, 28.951768], [2.907, 2.907, 37.165764], [2.907, 2.907, 45.37976], [2.946276, 5.752976, 26.898269], [2.946276, 5.752976, 35.112265], [2.946276, 5.752976, 43.326261], [5.774724, 2.845976, 26.898269], [5.774724, 2.845976, 35.112265], [5.774724, 2.845976, 43.326261], [2.867724, 0.061024, 22.791271], [2.867724, 0.061024, 31.005267], [2.867724, 0.061024, 39.219263], [2.867724, 0.061024, 47.433259], [0.039276, 2.968024, 31.005267], [0.039276, 2.968024, 39.219263], [0.039276, 2.968024, 47.433259]]}, "structure_after_relaxing_A": {"symbols": ["O", "O", "O", "O", "O", "O", "O", "O", "O", "O", "O", "O", "O", "O", "O", "O", "O", "O", "O", "O", "O", "O", "O", "O", "O", "O", "O", "O", "O", "O", "O", "O", "O", "Sn", "Sn", "Sn", "Sn", "Sn", "Sn", "Sn", "Sn", "Sn", "Sn", "Sn", "Ba", "Ba", "Ba", "Ba", "Ba", "Ba", "Ba", "Ba", "Ba", "Ba", "Ba", "O", "O", "O", "O", "O", "O", "O", "O", "O", "O", "O", "O", "O", "O", "O", "O", "O", "O", "O", "O", "O", "O", "O", "O", "O", "O", "O", "O", "O", "O", "O", "O", "O", "O", "O", "O", "O", "O", "O", "Hf", "Hf", "Hf", "Hf", "Hf", "Hf", "Hf", "Hf", "Hf", "Hf", "Hf", "Hf", "Hf", "Pb", "Pb", "Pb", "Pb", "Pb", "Pb", "Pb", "Pb", "Pb", "Pb", "Pb", "Pb", "Pb"], "cell": [[5.814, 0.0, 0.0], [0.0, 5.814, 0.0], [0.0, 0.0, 49.486758]], "positions": [[1.427938, 1.461069, 49.410792], [1.453345, 1.453653, 8.287733], [1.45863, 1.448993, 16.555573], [4.360345, 1.453347, 8.287737], [4.367188, 1.458868, 16.592877], [1.455297, 4.380004, 49.415592], [1.453655, 4.360653, 8.287733], [1.451389, 4.357006, 16.552232], [4.360655, 4.360347, 8.287737], [4.357572, 4.364022, 16.583672], [0.079795, 0.004277, 2.097667], [0.000138, 9.2e-05, 10.359669], [0.049974, -0.010102, 18.635619], [2.837644, 2.905019, 2.099836], [2.906862, 2.907092, 10.359669], [2.858996, 2.915006, 18.635931], [1.462516, 1.442763, 4.194079], [1.453345, 1.453653, 12.431605], [1.441418, 1.471943, 20.731236], [4.367605, 1.459113, 4.128621], [4.360345, 1.453347, 12.4316], [4.385048, 1.47469, 20.643774], [1.442746, 4.3496, 4.191589], [1.453655, 4.360653, 12.431605], [1.501442, 4.404697, 20.785059], [4.353637, 4.366965, 4.12641], [4.360655, 4.360347, 12.4316], [4.384679, 4.342363, 20.633802], [5.793211, 5.813044, 6.225227], [5.813862, 5.813908, 14.503536], [2.927617, 2.90756, 6.225239], [2.907138, 2.906908, 14.503536], [2.980918, 3.036868, 22.754123], [-0.008236, 0.015169, 0.015859], [0.0, 0.0, 8.287735], [0.00437, -0.00107, 16.568277], [2.907, 2.907, 8.287735], [2.904364, 2.907026, 16.568335], [0.005205, -0.001063, 4.158425], [0.0, 0.0, 12.431602], [-0.023267, 0.004491, 20.699766], [2.901248, 2.906409, 4.160669], [2.907, 2.907, 12.431602], [2.92062, 2.886733, 20.700365], [2.908165, 0.003752, 2.104339], [2.907125, 7.8e-05, 10.359669], [2.907079, -0.002797, 18.643013], [5.809012, 2.903662, 2.101719], [5.813875, 2.907078, 10.359669], [5.815724, 2.905779, 18.621679], [2.907996, 5.813275, 6.223134], [2.906875, 5.813922, 14.503536], [-0.001148, 2.906152, 6.222876], [0.000125, 2.906922, 14.503536], [-0.024584, 2.886247, 22.731664], [1.300102, 1.616404, 24.766745], [1.283316, 1.622323, 32.772384], [1.323043, 1.575809, 40.994712], [4.248766, 1.323554, 24.936453], [4.190316, 1.284677, 33.345147], [4.176485, 1.261102, 41.499527], [4.298198, 1.379159, 0.116931], [1.699914, 4.581434, 24.678761], [1.623684, 4.529323, 32.772384], [1.583033, 4.482646, 40.996813], [4.579584, 4.158956, 24.984543], [4.530684, 4.191677, 33.345147], [4.544128, 4.169032, 41.500271], [4.416347, 4.304091, 0.124168], [0.332538, -0.162682, 26.895564], [0.377226, 0.03562, 35.112265], [0.234232, -0.139903, 43.335747], [2.663301, 3.105569, 26.897146], [2.529774, 2.94262, 35.112265], [2.668723, 2.761647, 43.330149], [1.30344, 1.616751, 29.169464], [1.283316, 1.622323, 37.452145], [1.314679, 1.587875, 45.603071], [4.217751, 1.30305, 28.715822], [4.190316, 1.284677, 36.879382], [4.135725, 1.210486, 45.236817], [1.671407, 4.562427, 29.201336], [1.623684, 4.529323, 37.452145], [1.580498, 4.487093, 45.6023], [4.588274, 4.15235, 28.736739], [4.530684, 4.191677, 36.879382], [4.582873, 4.118813, 45.2409], [5.849032, 5.782793, 22.755544], [5.482449, 5.704676, 31.003024], [5.436774, 5.77838, 39.219263], [5.522695, 5.679897, 47.452935], [3.285231, 2.959217, 31.009634], [3.284226, 2.87138, 39.219263], [3.184892, 2.777414, 47.440711], [-0.017328, 0.005546, 24.843301], [0.0, 0.0, 33.058766], [-0.005478, 0.034435, 41.254256], [2.890336, 2.850394, 24.843476], [2.907, 2.907, 33.058766], [2.913168, 2.941517, 41.253266], [2.906022, 2.931596, 0.015112], [-0.030982, 0.029816, 28.958849], [0.0, 0.0, 37.165764], [0.030819, 0.05986, 45.397367], [2.917303, 2.88066, 28.968125], [2.907, 2.907, 37.165764], [2.875553, 2.965295, 45.392247], [2.766339, 5.596725, 26.845759], [2.946276, 5.752976, 35.112265], [2.961077, 6.072402, 43.345121], [5.733452, 3.000852, 26.894762], [5.774724, 2.845976, 35.112265], [5.766038, 3.166059, 43.347058], [2.691695, -0.213187, 22.711967], [2.825958, -0.018619, 30.994762], [2.867724, 0.061024, 39.219263], [2.983617, 0.269407, 47.476284], [-0.008584, 3.038222, 30.980677], [0.039276, 2.968024, 39.219263], [-0.071778, 3.173416, 47.451044]]}}, "run_times": ["r²SCAN relaxation of a strained layer in the DFT code, 4 runs (20 atoms): 68 to 100 s each on 16 vCPUs (AMD EPYC, Intel Xeon).", "r²SCAN bands and permittivity of a strained layer in the DFT code, 2 runs (20 atoms): 128 to 184 s each on 16 vCPUs (Intel Xeon).", "r²SCAN, HSE06, dielectric-dependent hybrid and spin–orbit levels of a strained layer in the DFT code, 2 runs (20 atoms): 182 to 195 s each on 16 vCPUs (AMD EPYC, Intel Xeon).", "r²SCAN relaxation of the superlattice (120 atoms): 700 s on 16 vCPUs (Intel Xeon)."]}